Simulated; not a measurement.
{"formula": "Dy2FeC4", "space_group": "Ibam", "property": "plasma frequency and Fermi velocity", "method": {"name": "r²SCAN", "program": "Our DFT code and BoltzTraP2 26.3.1", "known_error": "In our tests on 28 metals, its plasma frequencies missed the measured ones by 13% in the median and were mostly too high, most of all in the magnets Fe and FeSn, at 1.7 and 2.6 times the measured."}, "notes": ["BoltzTraP2 interpolated the bands from 432 irreducible k-points. The sums over the Fermi surface are at 300 K, without spin–orbit coupling. The plasma frequency is Drude's, unscreened. All electrons are taken to have one mean free path λ, which isn't calculated. Correlations that make electrons heavier are left out.", "These are the figures of the magnetic order that is given, and can change much with that order.", "The remaining notes are on the crystal's structure and ground state.", "Dy is calculated as trivalent, with its 4f electrons held in the core, so their moment and levels are left out. Its PAW file is pslibrary's, regenerated with an added f projector that was set by agreement with VASP."], "caution": "Some of these results are doubtful; see the notes after them.", "structure": {"cell": {"a": 7.446, "b": 9.61, "c": 5.005}, "sites": [["Dy", "8j", 0.1577, 0.3557, 0], ["Fe", "4a", 0, 0, 0.25], ["C", "8j", 0.1628, 0.6284, 0], ["C", "8j", 0.1655, 0.0778, 0]], "relaxed_in": "r²SCAN", "starting_structure": "a calculated one from the Materials Project"}, "values": {"plasma_frequency_eV": 0.56, "rms_fermi_velocity_1e5_m_per_s": 2.1, "resistivity_times_mean_free_path_1e-16_ohm_m2": 359, "lowest_plasma_frequency_eV": 0.42, "highest_plasma_frequency_eV": 0.73, "resistivity_times_mean_free_path_along_best_axis_1e-16_ohm_m2": 221, "resistivity_times_mean_free_path_along_worst_axis_1e-16_ohm_m2": 641}, "ground_state": {"method": "r²SCAN", "program": "our DFT code", "energy_above_hull_meV_per_atom": 0, "magnetic_order_without_4f_moments": "antiferromagnetic"}, "notes_on_the_results": {"notes": ["The plasma frequency is 0.73 eV along a, 0.48 along c and 0.42 along b, with a root mean square of 0.56. On their own k-mesh, these sums have 0.035 states per eV and atom at the Fermi level.", "The resistivity times λ is 221 × 10⁻¹⁶ Ω m² along a, 439 along c and 641 along b, with a harmonic mean of 359.", "In this method it has few carriers, whose number rests on a slight overlap of the bands, so these figures are only rough.", "The remaining notes are on the crystal's structure and ground state.", "DFT often gives a metal weak moments, outside its 4f shells, that the real one lacks, so this one's may not be real."]}, "run_times": {"this_property": ["Our DFT code, r²SCAN single point with band energies, 5 runs (28 atoms, 288 k-points, spin-polarised): from 56 s (bands at 58 k-points) to 2.4 min (bands at 320 k-points) on 16 vCPUs (AMD EPYC), summing to 9.2 min.", "BoltzTraP2, band interpolation and Boltzmann transport, 3 runs (28 atoms, 10 bands): from 2 s (58 irreducible k-points) to 3 s (432 irreducible k-points) on 4 vCPUs (AMD EPYC), summing to 7 s.", "Together these used 2.5 vCPU-hours."]}}